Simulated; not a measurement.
{"formula": "BaPdZn3", "space_group": "Cmcm", "property": "orbital make-up of the electronic states", "method": {"name": "r²SCAN, with Löwdin's projections of the states", "program": "our DFT code", "known_error": "In our tests on 61 crystals, our DFT code and VASP agreed within 0.05 eV on a centre and 1 point on a share nine times in ten, but another choice of orbitals often changes a share by 10 to 60% of itself, and typically moves a centre by 0.1 eV, or by 0.3 for an early metal's d and 0.7 for a metal's p."}, "notes": ["Our DFT code projects the states on free atoms' orbitals, made orthogonal by Löwdin's method, and our own script averages over energy, so counts and shares are approximate.", "A shell's centre is the mean energy of the middle 80% of its filled states, over all its element's atoms, and its marks are the means around their 10% and 90% points. Its count includes its share of the bonds, so a formally empty shell has one too.", "In our tests against measurement (in arXiv:1505.05245 and arXiv:2007.11150), r²SCAN put the d states of Zn and Cd 1.6 to 3.2 eV too high.", "Energies are from the Fermi level, and states are counted down to −12 eV, or −17 for Ba 5p and Zn 3d. A shell may have gaps between its marks, so its centre is a mean and needn't be a level. Weight in a distant band can pull a mark far out, and the centre too.", "Densities of states are of both spins, and are converged to about 5%, except beside narrow peaks and in dips. Those at the Fermi level are averaged over about 0.1 eV, so beside a steep edge they take in its tail.", "The empty d shell of Ba is projected on for the shares, and not for the counts.", "The d shell of Ba is wide enough to take in part of the neighbours' states, so its weight at the Fermi level can be too high.", "These states are calculated without spin–orbit coupling, which would split Ba 5p."], "caution": "Some of these results are doubtful; see the notes after them.", "structure": {"cell": {"a": 6.484, "b": 11.74, "c": 5.527}, "sites": [["Ba", "4c", 0, 0.3893, 0.25], ["Pd", "4a", 0, 0, 0], ["Zn", "4c", 0, 0.8027, 0.25], ["Zn", "8g", 0.2121, 0.1414, 0.25]], "relaxed_in": "r²SCAN", "starting_structure": "a calculated one from the Alexandria database"}, "values": {"filled_shells": {"Ba 5p": {"electrons_per_atom": 6.0, "centre_eV": -13.96, "lower_mark_eV": -14.3, "upper_mark_eV": -13.6}, "Pd 4d": {"electrons_per_atom": 9.6, "centre_eV": -3.16, "lower_mark_eV": -4.8, "upper_mark_eV": -1.9}, "Zn 3d": {"electrons_per_atom": 10.0, "centre_eV": -7.4, "lower_mark_eV": -7.7, "upper_mark_eV": -7.1}}, "states_at_the_fermi_level_per_eV_per_atom": 0.35, "mean_states_per_eV_per_atom_in_ranges_from_the_fermi_level": {"−1.5 to 0 eV": 0.36, "−0.3 to 0 eV": 0.36, "0 to 0.3 eV": 0.41, "0 to 1.5 eV": 0.47}, "shares_at_the_fermi_level_percent": {"Ba 5d": 45, "Pd 4d": 9, "Zn 3d": 1, "the rest": 45}, "states_at_the_fermi_level_per_eV_per_atom_of_its_element": {"Ba 5d": 0.8, "Pd 4d": 0.15, "Zn 3d": 0.006}}, "ground_state": {"method": "r²SCAN", "program": "our DFT code", "energy_above_hull_meV_per_atom": 82, "magnetic_order": "none"}, "notes_on_the_results": {"notes": ["Within 1.5 eV of the Fermi level the density of states, per eV and atom and averaged over about 0.1 eV, is highest (0.57) at +0.45 eV. Within 1.5 eV of the Fermi level it is lowest (0.24) at −1.05 eV.", "The rest of the states lies in shells that aren't named, such as most elements' outer s, or in no orbital, as between the atoms. At the Fermi level it is so large that the named shells are a poor description. Most metals' empty p shells aren't projected on, so their neighbours' counts and shares take in part of that weight."]}, "run_times": {"this_property": ["Our DFT code, r²SCAN single point with density of states, 2 runs (10 atoms, 252 k-points, 12×12×12 k-mesh for the density of states): 28 to 30 s each on 16 vCPUs (AMD EPYC).", "Of these, the runs added for the analysis of the shells (methods run: r²SCAN) used 7.5 vCPU-minutes.", "Of these, the runs added for the analysis of the Fermi level (methods run: r²SCAN) used 8.0 vCPU-minutes.", "A calculation may also rest on runs that weren't added for it."]}}